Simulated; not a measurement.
{"formula": "Y4MgSe5", "space_group": "I4/m", "property": "relaxed structure and formation energy", "method": {"name": "r²SCAN", "program": "dft", "known_error": "On compounds other than oxides and halides in our tests, it missed measured formation enthalpies by 0.06 eV per atom and volumes by 1.6% on average. Its competing phases and elements may have used any of our builds. Put on one zero, their energies agreed within 0.13 meV per atom in nine of ten, but about one magnetic run in fifty ended in another state."}, "notes": ["A learned potential took the relaxation's first steps, and DFT finished it. No distortion of lower symmetry was looked for, except any that an order of spins or orbitals brings, so the crystal may be unstable against one.", "The hull is built from a list of measured and predicted phases of these elements, in the same method. Most of those were relaxed by a learned potential and then loosely by DFT, which in a few left the potential's cell as it was.", "In our tests the cohesive energies of 22 transition metals missed by 0.4 eV per atom on average, and a compound carries its elements' errors in proportion.", "The states at the Fermi level are averaged over about 0.1 eV.", "A label such as Se1 counts that element's sites, in the structure's order.", "The formation energy is relative to hcp Y (ferromagnetic in r²SCAN, unlike the real metal; the moments lower that metal by about 40 meV per Y atom), hcp Mg and trigonal Se.", "Our list of phases has no other structure of this formula, so none was compared."], "structure": {"cell": {"a": 9.033, "c": 5.72}, "sites": [["Y", "8h", 0.1958, 0.4037, 0], ["Mg", "2a", 0, 0, 0], ["Se", "2b", 0, 0, 0.5], ["Se", "8h", 0.0965, 0.7158, 0]], "relaxed_in": "r²SCAN", "before_relaxation": {"source": "a calculated one from the Alexandria database", "space_group": "I4/m", "cell": {"a": 9.082, "c": 5.738}, "sites": [["Y", "8h", 0.1922, 0.4058, 0], ["Mg", "2a", 0, 0, 0], ["Se", "2b", 0, 0, 0.5], ["Se", "8h", 0.0984, 0.7173, 0]]}}, "values": {"formation_energy_eV_per_atom": -1.863, "energy_above_hull_meV_per_atom": 83, "cohesive_energy_eV_per_atom": 4.95, "band_gap_eV": 0.0, "states_at_fermi_level_per_eV_per_atom": 0.4, "unenhanced_sommerfeld_coefficient_mJ_per_K2_per_mol_of_atoms": 0.95, "density_g_per_cm3": 5.51, "volume_Å3_per_atom": 23.33, "magnetic_order": "none", "dimensions_of_bonding": 3, "is_polar": false, "nearest_neighbours_Å": {"Mg–Se": 2.71, "Y–Se": 2.85}, "neighbours": {"Y": "6 Se at 2.85 to 2.96 Å [YSe₆ octahedron, angles 84 to 95°]", "Mg": "6 Se (4 at 2.71 and 2 at 2.86 Å) [MgSe₆ octahedron]", "Se1": "2 Mg at 2.86 Å and 4 Y at 2.88 Å", "Se2": "1 Mg at 2.71 Å and 5 Y at 2.85 to 2.96 Å"}, "shortest_distances_of_other_pairs_Å": {"Y–Y": 3.94}, "lowest_mixture_of_other_formulas": [{"formula": "Y5Se6", "space_group": "C2/m", "share_of_atoms": 0.88, "formation_energy_eV_per_atom": -2.145, "structure_is_from": "Alexandria"}, {"formula": "Mg", "share_of_atoms": 0.08}, {"formula": "MgSe", "space_group": "P6_3mc", "share_of_atoms": 0.04, "formation_energy_eV_per_atom": -1.473, "structure_is_from": "the Materials Project"}], "energy_above_that_mixture_meV_per_atom": 83}, "notes_on_the_results": {"notes": ["Through its 6 Se, Y shares edges with 9 Y and 3 Mg, and corners with 5 Y (Y–Se–Y 173 to 180°) and 1 Mg. Through its 6 Se, Mg shares edges with 12 Y, and corners with 4 Y and 2 Mg (Mg–Se–Mg 180°).", "The MgSe in the mixture lies 11 meV per atom below a measured form, which is in space group Fm-3m (COD 9008673).", "No lower state came from starting with parallel spins."]}, "run_times": {"relaxation_and_ground_state": ["The learned potential PET-MAD, first guess at the structure, which DFT may not use (10 atoms): 10 s on 4 vCPUs (AMD EPYC).", "r²SCAN single point, 5 runs (10 atoms): from 7 s (160 k-points, light settings) to 13 s (160 k-points, spin-polarised, light settings) on 4 vCPUs (AMD EPYC), summing to 54 s.", "r²SCAN relaxation (10 atoms, 160 k-points, 5 steps): 8 s on 16 vCPUs (AMD EPYC).", "r²SCAN single point with band energies (10 atoms, 180 k-points, bands at 125 k-points): 12 s on 16 vCPUs (AMD EPYC).", "Together these used 9.6 vCPU-minutes."]}}